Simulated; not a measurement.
{"formula": "KLa2NbO6", "space_group": "C2/m", "property": "elastic stiffness", "method": {"name": "r²SCAN, from the stresses under strains of about 1% with the atoms relaxed, at 0 K", "program": "dft", "known_error": "In our tests of r²SCAN on semiconductors and insulators without moments, the bulk modulus was typically 6% from the measured one (167 crystals), and the shear modulus 4%, mostly too high (57)."}, "notes": ["The constants are the independent ones, in Voigt's notation, with x along a and y in the plane of a and b.", "The first three moduli are a polycrystal's, as Hill's means of Reuss's and Voigt's bounds, and they give the sound speeds and the Debye temperature. The hydrostatic bulk modulus is a single crystal's, in the limit of zero pressure. The minimum conductivity is Cahill's estimate of what vibrations alone would carry in the same solid fully disordered, at high temperature, and isn't the crystal's.", "An elastically stable crystal can still have unstable vibrations.", "The remaining notes are on the crystal's structure and ground state.", "In a wide-gap oxide of Ti, V, Nb, Ta, Mo or W, the gap in r²SCAN is typically 0 to 15% below the measured edge of absorption, by our tests."], "values": {"bulk_modulus_GPa": 98.8, "shear_modulus_GPa": 47.1, "young_modulus_GPa": 122, "poisson_ratio": 0.29, "elastically_stable": true, "elastic_constants_GPa": {"C11": 195, "C12": 50.0, "C13": 61.0, "C22": 205, "C23": 59.7, "C33": 152, "C44": 43.5, "C55": 38.6, "C66": 35.5, "C15": 3.1, "C25": -4.3, "C35": 3.2, "C46": -3.4}, "density_g_per_cm3": 5.32, "hydrostatic_bulk_modulus_GPa": 98.2, "bulk_modulus_bounds_GPa": [98.2, 99.3], "shear_modulus_bounds_GPa": [45.2, 49.0], "universal_anisotropy_index": 0.42, "bulk_over_shear_modulus": 2.1, "young_moduli_along_x_y_z_GPa": [166, 177, 123], "linear_compressibilities_along_x_y_z_per_TPa": [3.09, 2.9, 4.2], "longitudinal_sound_speed_km_per_s": 5.51, "transverse_sound_speed_km_per_s": 2.98, "mean_sound_speed_km_per_s": 3.32, "debye_temperature_K": 394, "minimum_lattice_thermal_conductivity_W_per_m_K": 1.0}, "structure": {"cell": {"a": 12.763, "b": 5.788, "c": 8.9, "beta": 106.1}, "sites": [["K", "4i", 0.1149, 0, 0.4818], ["La", "4i", 0.1299, 0, 0.9279], ["La", "4i", 0.4105, 0, 0.7931], ["Nb", "4i", 0.3411, 0, 0.2973], ["O", "4g", 0, 0.2524, 0], ["O", "4i", 0.3224, 0, 0.4942], ["O", "8j", 0.0489, 0.2702, 0.7058], ["O", "8j", 0.2375, 0.2307, 0.1691]], "relaxed_in": "r²SCAN", "starting_structure": "a calculated one from the Materials Project"}, "ground_state": {"method": "r²SCAN", "program": "dft", "energy_above_hull_meV_per_atom": 0, "magnetic_order": "none"}, "run_times": {"this_property": ["r²SCAN relaxation in a fixed cell for the elastic constants, 9 runs (20 atoms, 72 k-points): from 23 s (3 steps) to 2.5 min (5 steps) on 4 vCPUs, summing to 9.6 min."]}}